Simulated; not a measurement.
{"formula": "AgBiOS", "space_group": "P4/nmm", "property": "lattice thermal conductivity", "of": {"temperature_K": 300}, "method": {"name": "harmonic phonons by finite displacements in r²SCAN", "program": "Our DFT code for the forces and phonopy 4.13 for the interpolation, with our own scripts for the force constants and sums", "known_error": "In our tests of r²SCAN, 11 of 136 crystals with a measured structure had an imaginary mode, and in 7 crystals whose lowest mode was at 20i to 73i cm⁻¹, VASP's lay within 9 cm⁻¹ of it."}, "notes": ["The vibrations are calculated without spin–orbit coupling, which can shift them with such heavy atoms.", "The remaining notes are on the crystal's structure and ground state.", "r²SCAN puts Cu's and Ag's filled d levels too high, so such a compound's gap is typically 0.6 to 1.1 eV too narrow, and can close.", "With spin–orbit coupling a gap in r²SCAN is usually too narrow, so it needn't be nearer the real one than the gap without."], "caution": "Some of these results are doubtful; see the notes after them.", "structure": {"origin_choice": 2, "cell": {"a": 3.941, "c": 9.201}, "sites": [["Ag", "2a", 0.75, 0.25, 0], ["Bi", "2c", 0.25, 0.25, 0.3648], ["O", "2b", 0.75, 0.25, 0.5], ["S", "2c", 0.25, 0.25, 0.8015]], "relaxed_in": "r²SCAN", "starting_structure": "a calculated one, made by putting other elements into a structure from the Materials Project or the Crystallography Open Database and relaxing it with the learned potential PET-OMat"}, "values": {"conductivity_W_per_m_K": null}, "ground_state": {"method": "r²SCAN", "program": "our DFT code", "energy_above_hull_meV_per_atom": 11, "magnetic_order": "none"}, "notes_on_the_results": {"notes": ["No conductivity was calculated, since the Boltzmann equation needs every phonon to be real.", "There are imaginary modes at 4 of the 7 wavevectors that were calculated. The lowest calculated mode is 32i cm⁻¹ at Γ. It has 80% of its kinetic energy on S, and moves the atoms mostly perpendicular to c. S moves furthest. So the crystal would distort at 0 K, unless zero-point motion prevents it. Heat can make such a structure stable, which harmonic phonons can't show.", "The remaining notes are on the crystal's structure and ground state.", "The crystal lies 11 meV per atom above another structure of this formula, one from our own calculations in space group Pcca."]}, "run_times": {"this_property": ["Our DFT code, r²SCAN single point (8 atoms, 512 k-points): 22 s on 4 vCPUs (AMD EPYC).", "Our DFT code, r²SCAN single point, 30 runs: from 17 s (8 atoms, 512 k-points) to 2.0 min (32 atoms, 128 k-points) on 16 vCPUs (AMD EPYC), summing to 25 min.", "Our DFT code, r²SCAN DFPT permittivity and Born charges with their ground state (8 atoms, 192 k-points, further k-points of its own for the field's response): 20 s on 16 vCPUs (AMD EPYC).", "phonopy, phonon spectrum and thermal properties from given force constants (8 atoms): 2 s on 4 vCPUs (Intel Xeon).", "phonopy, phonon density of states from given force constants (8 atoms): 1 s on 4 vCPUs (Intel Xeon).", "Together these used 6.7 vCPU-hours."]}}